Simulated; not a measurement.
{"formula": "Sr3SnO", "space_group": "Pm-3m", "property": "surface energy and work function", "of": {"face": "(1 1 1)", "terminations": ["O, with Sr3Sn at 1.48 Å beneath it as cut", "Sr3Sn, with O at 1.48 Å beneath it as cut"]}, "method": {"name": "r²SCAN+rVV10 on a slab", "program": "dft", "known_error": "In our r²SCAN tests, work functions were 0.2 eV too low on average and up to 0.7 (37 faces of 16 crystals), and five elements' mean surface energies within 21% of measurement; compounds' are untested."}, "notes": ["The surface stress is rough: in our test on one face of a metal, it went from 0.8 to 1.9 N/m with the mesh and the thickness.", "The cut breaks 13.2 Sr–Sn (3.62 Å) and 6.6 Sr–O (2.56 Å) bonds per nm², for the two new faces together.", "The slab's two sides differ, so its energy and stress are their means, and any pair of numbers is in the order of the terminations.", "The slab is bare and stoichiometric. A learned potential (PET-OMat) chose its cut and starting positions, from which r²SCAN+rVV10 relaxed it, with its middle held. A reconstruction may have been missed, and no other thickness was tried.", "The values leave out spin–orbit coupling."], "caution": "Some of these results are doubtful; see the notes after them.", "structure": {"cell": {"a": 5.122}, "sites": [["Sr", "3c", 0, 0.5, 0.5], ["Sn", "1a", 0, 0, 0], ["O", "1b", 0.5, 0.5, 0.5]], "relaxed_in": "r²SCAN+rVV10", "starting_structure": "a guess, made by putting other elements into a known structure and scaling its cell", "slab": {"atoms": 25, "thickness_A": 14.8, "surface_cell": {"a": 7.24, "b": 7.24, "gamma": 60.0}}}, "values": {"mean_surface_energy_J_per_m2": 1.19, "work_function_eV": [3.7, 3.14], "mean_tensile_surface_stress_averaged_over_directions_N_per_m": -0.3, "outer_atoms_move_out_from_slab_middle_A": [{"O": -0.55}, {"Sr": 0.02, "Sn": -0.08}]}, "ground_state": {"method": "r²SCAN+rVV10", "program": "dft", "energy_above_hull_meV_per_atom": 0, "magnetic_order": "none"}, "notes_on_the_results": {"notes": ["Those differ slightly, which adds to the error of any difference between the runs, and can by itself fail a check.", "Another cut of this face gives 1.08 J/m².", "The remaining notes are on the crystal's structure and ground state.", "The crystal's relaxation began in space group Pnma with 20 atoms in the primitive cell, and ended within 0.03 Å of the higher symmetry of space group Pm-3m.", "The ground state's bands, in r²SCAN+rVV10, touch or overlap only slightly, and that functional can close a real gap."]}, "run_times": {"this_property": ["The learned potential PET-OMat, first guess at the structure, which DFT may not use (5 atoms): 7 s on 4 vCPUs (AMD EPYC).", "The learned potential PET-OMat, screening and relaxations of candidate slabs, 3 runs (at most 112 atoms): from 35 s (1 face) to 1.9 min (7 faces) on 16 vCPUs (AMD EPYC), summing to 3.6 min.", "r²SCAN+rVV10 relaxation in a fixed cell, 5 runs (cell with vacuum): from 23 s (15 atoms, 64 k-points, 4 steps) to 1.8 min (50 atoms, 15 k-points, 5 steps) on 16 vCPUs (Intel Xeon), summing to 4.9 min.", "r²SCAN+rVV10 single point, 6 runs: from 22 s (10 atoms, 858 k-points) to 1.7 min (50 atoms, 40 k-points, cell with vacuum) on 16 vCPUs (Intel Xeon), summing to 4.7 min.", "r²SCAN+rVV10 single point, 3 runs (5 atoms): from 18 s (1,573 k-points) to 45 s (1,584 k-points) on 4 vCPUs (Intel Xeon), summing to 1.7 min.", "r²SCAN+rVV10 single point (30 atoms, 66 k-points, cell with vacuum): 3.9 min on 16 vCPUs (Intel Xeon).", "r²SCAN+rVV10 single point with band energies (50 atoms, 40 k-points, bands at 14 k-points, cell with vacuum): 3.6 min on 16 vCPUs (Intel Xeon).", "Together these used 5.6 vCPU-hours.", "These runs were for 5 cuts of its faces together."]}}